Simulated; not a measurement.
{"formula": "GaAlP2", "space_group": "I-42d", "property": "second-order optical susceptibility", "method": {"name": "r²SCAN perturbation theory to third order, for the electrons at low frequency with the ions held", "program": "The DFT code, with our own scripts for the figures over directions", "known_error": "In our tests on 17 crystals with gaps over 1.5 eV in r²SCAN, a main entry was typically 15% from the one measured with infrared light and at worst 3 times it, in NaNO₂, and small entries were far rougher."}, "notes": ["The response has local fields but no excitons, and keeps r²SCAN's own gap, which is about 1.9 eV on its k-mesh, though a mesh can miss the band edges.", "d is half of χ⁽²⁾, in Voigt's notation with x, y and z along a, b and c. Symmetry, and Kleinman's at low frequency, gives the entries that aren't listed, and all change sign in the inverted crystal.", "A powder's d is Kurtz and Perry's root mean square over orientations, which ignores phase matching. The largest d is a size, without its sign.", "Miller's ratio is the powder's d over the cube of the mean linear susceptibility.", "A direction in square brackets is a lattice vector's.", "The remaining notes are on the crystal's structure and ground state.", "The gap in r²SCAN is typically 20 to 30% too narrow, by our tests."], "structure": {"cell": {"a": 5.465, "c": 10.935}, "sites": [["Ga", "4a", 0, 0, 0], ["Al", "4b", 0, 0, 0.5], ["P", "8d", 0.2496, 0.25, 0.125]], "relaxed_in": "r²SCAN", "starting_structure": "a calculated one from the Alexandria database"}, "values": {"powder_d_pm_per_V": 23.2, "largest_d_with_pump_and_harmonic_polarised_alike_pm_per_V": 31.7, "light_polarised_for_that_d": "along [221]", "d_pm_per_V": {"d14": 27.4}, "refractive_indices_for_light_polarised": {"across c": 2.879, "along c": 2.879}, "miller_ratio_pm_per_V": 0.06}, "ground_state": {"method": "r²SCAN", "program": "dft", "energy_above_hull_meV_per_atom": 4, "magnetic_order": "none"}, "run_times": {"this_property": ["r²SCAN DFPT Raman tensors and χ⁽²⁾ with their ground state (8 atoms, 5×5×5 k-mesh, 8×8×8 k-mesh for the density and further k-points of its own for the field's response): 97 s on 16 vCPUs (AMD EPYC)."]}}